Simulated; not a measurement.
{"formula": "Ba3AgBiO6", "space_group": "R-3c", "property": "surface energy and band edges", "of": {"face": "(0 1 -1 2)", "termination": "half a plane of Bi, with O at 0.11 Å beneath it as cut"}, "method": {"name": "r²SCAN on a slab, with HSE06 for the band edges that are marked so", "program": "dft", "known_error": "In our tests on ten faces, ionisation energies were on average 0.4 eV off in HSE06 and 0.8 in r²SCAN, and up to 1.1 and 1.7 too low (MgO), and seven faces' affinities 0.3 and 0.4 eV off on average, and up to 0.9 and 1.2; the surface energy is untested."}, "notes": ["The band edges are the crystal's own, and leave out the face's states in the gap.", "The cut leaves half of one plane on each side, and a face that ends in a whole plane can have very different values.", "The cut breaks 21.2 Ba–O (2.81 to 3.05 Å) and 7.9 Bi–O (2.13 Å) bonds per nm², for the two new faces together.", "The slab is bare and stoichiometric. A learned potential (PET-OMat) chose its cut and starting positions, from which r²SCAN relaxed it, with its middle held. A reconstruction may have been missed.", "The remaining notes are on the crystal's structure and ground state.", "r²SCAN puts Cu's and Ag's filled d levels too high, so such a compound's gap is typically 0.8 to 1.5 eV too narrow, and can close."], "caution": "Some of these results are doubtful; see the notes after them.", "values": {"surface_energy_J_per_m2": 0.91, "ionisation_energy_eV": 4.34, "electron_affinity_eV": 2.62, "ionisation_energy_hse06_eV": 5.04, "electron_affinity_hse06_eV": 2.32, "gap_at_face_eV": 0.33, "empty_surface_states_below_conduction_bottom_eV": 1.39, "tensile_surface_stress_averaged_over_directions_N_per_m": -0.2, "outer_atoms_move_out_from_slab_middle_A": {"Bi": 0.08}}, "structure": {"cell": {"a": 10.37, "c": 12.42}, "sites": [["Ag", "6a", 0, 0, 0.25], ["Ba", "18e", 0.348, 0, 0.25], ["Bi", "6b", 0, 0, 0], ["O", "36f", 0.02, 0.1765, 0.4009]], "relaxed_in": "r²SCAN", "starting_structure": "a guess, made by putting other elements into another crystal's structure, and relaxing or resizing it with learned potentials", "slab": {"atoms": 66, "thickness_A": 15.3, "surface_cell": {"a": 7.28, "b": 10.37, "gamma": 90.0}}}, "ground_state": {"method": "r²SCAN", "program": "dft", "energy_above_hull_meV_per_atom": 0, "magnetic_order": "none"}, "notes_on_the_results": {"notes": ["Relaxing forms new Ag–O bonds of 1.94 Å.", "It moves Ag atoms by up to 1.9 Å, so the values are of a face that has rearranged, and may no longer end as it was cut.", "The values leave out spin–orbit coupling, which takes the crystal's gap from 1.72 to 1.71 eV, and can move both band edges.", "Another cut of this face, which the learned potential puts about as low or lower, wasn't calculated to the end or failed a check."]}, "run_times": {"this_property": ["The learned potential PET-OMat, first guess at the structure, which DFT may not use (22 atoms): 10 s on 4 vCPUs (AMD EPYC).", "The learned potential PET-OMat, screening and relaxations of candidate slabs, 3 runs (at most 128 atoms): from 1.7 min (1 face) to 4.8 min (12 faces) on 16 vCPUs, summing to 9.2 min.", "r²SCAN relaxation in a fixed cell, 6 runs (cell with vacuum): from 29 s (44 atoms, 6 k-points, 9 steps) to 4.1 min (132 atoms, 6 k-points, 8 steps) on 16 vCPUs, summing to 8.4 min.", "r²SCAN single point, 16 runs: from 14 s (44 atoms, 6 k-points, cell with vacuum) to 7.0 min (66 atoms, 48 k-points, cell with vacuum) on 16 vCPUs, summing to 23 min.", "r²SCAN single point, 5 runs: from 37 s (22 atoms, 36 k-points) to 94 s (22 atoms, 84 k-points) on 4 vCPUs (Intel Xeon), summing to 4.5 min.", "r²SCAN single point with band energies, 3 runs (cell with vacuum): from 34 s (66 atoms, 6 k-points, bands at 17 k-points) to 6.0 min (132 atoms, 6 k-points, bands at 17 k-points) on 16 vCPUs, summing to 9.4 min.", "r²SCAN single point with band energies, 2 runs (22 atoms, bands at 1 k-point): 17 s (3×3×3 k-mesh) and 20 s (32 k-points) on 4 vCPUs (Intel Xeon).", "HSE06 single point (22 atoms, 32 k-points): 30 s on 16 vCPUs (AMD EPYC).", "HSE06 single point, 2 runs (44 atoms, cell with vacuum): 92 s (6 k-points) and 3.0 min (4 k-points) on 16 vCPUs.", "Together these used 15 vCPU-hours.", "These runs were for 6 cuts of its faces together."]}}